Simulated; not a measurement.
{"formula": "Mg4CdS5", "space_group": "I-4m2", "property": "point defect", "of": {"defect": "F on S's site", "site": ["S", "4f", 0, 0.5, 0.054]}, "method": {"name": "r²SCAN supercell at one k-point, searched from several starting structures in PBEsol, corrected for its size, and set against HSE06's band edges", "program": "VASP 6.6.1, with our DFT code for the band edges and the permittivity, and pydefect 0.10.1 for the correction", "known_error": "Twenty donors' levels were 0.15 eV from measured ones on average, but the seven deeper than 0.1 eV were 0.4 off and the worst 1.4; formation energies were 0.5 eV off for Schottky and Frenkel pairs, nearly all in halides, and a like calculation of neutral oxygen vacancies was 0.8 eV off."}, "notes": ["The remaining notes are on the crystal's structure and ground state.", "The gap in r²SCAN is typically 20 to 30% too narrow, by our tests."], "caution": "Some of these results are doubtful; see the notes after them.", "values": {"host_band_gap_eV": 3.74, "stable_charges": [1, -1], "transition_levels": [{"charges": "+1/-1", "above_valence_band_eV": 2.53, "below_conduction_band_eV": 1.21}], "formation_energy_with_fermi_level_at_valence_band_top_eV": {"+1": -0.76, "0": 1.97, "-1": 4.31}, "formation_energy_with_fermi_level_in_mid_gap_eV": 1.11, "growth_for_these_energies": {"favours_the_defect": "most", "chemical_potentials_from_elements_at_0_K_eV": {"F": -4.89, "S": -1.62}, "in_equilibrium_with": ["the phases into which the crystal would decompose, in its place", "elemental Cd", "solid CdS from the Materials Project", "solid MgS from the Materials Project", "solid MgF₂ from the Materials Project"]}, "capture_of_a_carrier": {"charge_before": -1, "captures": "hole", "zero_phonon_line_eV": 2.34, "relaxation_energy_eV": 0.88, "mean_phonon_energy_meV": 24, "huang_rhys_factor": 36.7, "classical_barrier_to_nonradiative_capture_eV": 0.61, "emission_peak_if_radiative_eV": 1.46, "emission_width_at_300_K_eV": 0.52}}, "structure": {"cell": {"a": 4.037, "c": 28.479}, "sites": [["Mg", "4e", 0, 0, 0.2009], ["Mg", "4e", 0, 0, 0.3974], ["Cd", "2a", 0, 0, 0], ["S", "2c", 0, 0.5, 0.25], ["S", "4f", 0, 0.5, 0.054], ["S", "4f", 0, 0.5, 0.6518]], "relaxed_in": "r²SCAN", "starting_structure": "a calculated one, made by putting other elements into a structure from the Materials Project or the Crystallography Open Database and relaxing it with the learned potential PET-OMat"}, "ground_state": {"method": "r²SCAN", "program": "our DFT code", "energy_above_hull_meV_per_atom": 27, "magnetic_order": "none"}, "notes_on_the_results": {"notes": ["Charges from +1 to −1 were calculated, in a supercell of 90 atoms whose images lie 12.1 Å apart. There, at one mean-value k-point, away from Γ, VASP relaxed 14 defect structures with PBEsol, and then, with r²SCAN, the best at each charge that the defect held. A relaxation stops, often at its first step in the second functional, once it is predicted to gain under 4 meV more in the first or 8 meV in the second, and that gain is counted. One that runs out of steps may have up to 50 meV left. The size correction (after Kumagai and Oba) uses a static permittivity of 6.7 to 6.8 by axis. Of three sites it is on the one that is lowest at a charge of +1, by 0.50 and 0.52 eV in PBEsol. Its other charges were started only there, and on another site its levels may differ.", "Aligned by the mean electrostatic potential, HSE06's valence-band top lies 0.43 eV below r²SCAN's, and its conduction-band bottom 0.06 eV above r²SCAN's, whose gap is 3.25 eV with the supercell's settings. Unless it is said below, a deep level stays put while those edges move, so its depth changes by that edge's shift.", "The level (+1/−1) takes more than one electron at once (negative U), and there the charge 0 lies 0.19 eV higher.", "At a charge of +1, it has 2 Mg at 1.94 Å, where S had 2 Mg at 2.45 Å and 2 Cd at 2.54 Å (of which 2 Cd are now 3.56 to 3.60 Å away), and lies 0.7 Å off the site. At a charge of −1, it has 2 Mg at 1.90 Å, where S had 2 Mg at 2.45 Å and 2 Cd at 2.54 Å (of which 2 Cd are now 3.27 to 3.32 Å away), and lies 1.5 Å off the site.", "These energies put the crystal 27 meV per atom above its competing phases of other formulas, which is within the functional's error, so it is taken as level with them, which narrows the chemical potentials' range or fixes them.", "At a charge of −1 the defect can capture a hole from the valence-band top, which frees 2.34 eV. The atoms then move, by 6.5 amu^½ Å in mass-weighted distance, and give 0.88 eV to phonons, so the emission peaks at 1.46 eV. Of that relaxation, 0.14 eV is the correction for the cell's size, mostly for the ions' polarisation beyond it. The motion and its forces are only those within the cell. By the forces that set off that motion, the phonons' mean energy is 24 meV, and so the Huang–Rhys factor is 37. That makes the band 0.34 eV wide at half its height in the cold, and 0.52 eV at 300 K. The two states' parabolas cross 0.61 eV up, which is the classical barrier to capture without light. Any error in HSE06's gap passes into these energies. This capture is at the level (0/−1), 2.34 eV above the valence-band top and 1.40 eV below the conduction-band bottom. That isn't among the levels above, since the state at a charge of 0 misses being stable by 0.19 eV where it comes nearest. In that state, with one unpaired electron and 46% of the atoms' spin on two Cd, it has 2 Mg at 1.93 Å, where S had 2 Mg at 2.45 Å and 2 Cd at 2.54 Å (of which 2 Cd are now 3.09 Å away), and lies 0.9 Å off the site. Stiff modes rule the phonons' mean energy, so the Huang–Rhys factor is a lower bound. In our tests in GaN, this method's emission peaks were 0.15 to 0.9 eV too low.", "F₂ is taken as no richer than at 1000 K and 1 bar, and all else is at 0 K. With the Fermi level less than 0.76 eV above the valence-band top its energy is below zero, so it would form until it had pushed the Fermi level back.", "Only the nearest neighbours are listed, so longer bonds may be left out. HSE06 often makes so wide a gap too narrow, by a few tenths of an eV or, in the widest, by over 2 eV, so levels may lie further from one edge or both than is given, and one just inside the true gap may be missed. The edges' error also passes into the formation energies of charged states, and of those with a shallow or localised carrier.", "The remaining notes are on the crystal's structure and ground state.", "Another structure of this formula, one from Alexandria in space group P3m1, lies 6 meV per atom below the crystal."]}, "run_times": {"this_property": ["Our DFT code, r²SCAN single point (10 atoms, 49 k-points): 7 s on 4 vCPUs (AMD EPYC).", "Our DFT code, HSE06 single point (10 atoms, 25 k-points): 17 s on 16 vCPUs (AMD EPYC).", "Our DFT code, r²SCAN single point with band energies (10 atoms, 81 k-points, bands at 4 k-points): 8 s on 4 vCPUs (AMD EPYC).", "Our DFT code, r²SCAN DFPT Γ-point phonons, permittivity and Born charges with their ground state (10 atoms, 49 k-points, further k-points of its own for the field's response): 24 s on 16 vCPUs (AMD EPYC).", "pydefect, finite-size charge corrections, 14 runs: 2 to 4 s each on 4 vCPUs, summing to 40 s.", "Its runs, timed or not, include those on the perfect crystal, and any on an element, but not those behind its hull of competing phases."]}}